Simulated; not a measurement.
{"formula": "ScNbGaC", "space_group": "P-6m2", "property": "plasma frequency and Fermi velocity", "method": {"name": "r²SCAN", "program": "The DFT code and BoltzTraP2 26.3.1", "known_error": "In our tests on 28 metals, its plasma frequencies missed the measured ones by 13% in the median and were mostly too high, most of all in the magnets Fe and FeSn, at 1.7 and 2.6 times the measured."}, "notes": ["BoltzTraP2 interpolated the bands from 340 irreducible k-points. The sums over the Fermi surface are at 300 K, without spin–orbit coupling. The plasma frequency is Drude's, unscreened. All electrons are taken to have one mean free path λ, which isn't calculated. Correlations that make electrons heavier are left out."], "values": {"plasma_frequency_eV": 3.91, "rms_fermi_velocity_1e5_m_per_s": 5.61, "resistivity_times_mean_free_path_1e-16_ohm_m2": 19.9, "lowest_plasma_frequency_eV": 1.34, "highest_plasma_frequency_eV": 4.7, "resistivity_times_mean_free_path_along_best_axis_1e-16_ohm_m2": 14.2, "resistivity_times_mean_free_path_along_worst_axis_1e-16_ohm_m2": 98.1}, "structure": {"cell": {"a": 3.187, "c": 14.039}, "sites": [["Sc", "2g", 0, 0, 0.3316], ["Nb", "2h", "1/3", "2/3", 0.1549], ["Ga", "1a", 0, 0, 0], ["Ga", "1d", "1/3", "2/3", 0.5], ["C", "2i", "2/3", "1/3", 0.2382]], "relaxed_in": "r²SCAN", "starting_structure": "a calculated one, made by putting other elements into a structure from the Materials Project or the Crystallography Open Database and relaxing it with the learned potential PET-OMat"}, "ground_state": {"method": "r²SCAN", "program": "dft", "energy_above_hull_meV_per_atom": 41, "magnetic_order": "none"}, "notes_on_the_results": {"notes": ["The plasma frequency is 4.70 eV in the ab plane and 1.34 along c, with a root mean square of 3.91. On their own k-mesh, these sums have 0.29 states per eV and atom at the Fermi level.", "The resistivity times λ is 14.2 × 10⁻¹⁶ Ω m² in the ab plane and 98.1 along c, with a harmonic mean of 19.9."]}, "run_times": {"this_property": ["r²SCAN single point with band energies, 2 runs (8 atoms, 432 k-points): 22 s (bands at 81 k-points) and 26 s (bands at 144 k-points) on 4 vCPUs (AMD EPYC).", "r²SCAN single point with band energies, 3 runs (8 atoms, 432 k-points): from 11 s (bands at 340 k-points) to 19 s (bands at 320 k-points) on 16 vCPUs (AMD EPYC), summing to 45 s.", "BoltzTraP2, band interpolation and Boltzmann transport, 3 runs (8 atoms, 5 bands): from 5 s (81 irreducible k-points) to 10 s (340 irreducible k-points) on 4 vCPUs (Intel Xeon), summing to 21 s.", "Together these used 17 vCPU-minutes."]}}